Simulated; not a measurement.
{"material": "amorphous Hf₀.₈Si₀.₂O₂ on Si", "family": "amorphous insulators on silicon, germanium and other cubic channels", "design": {"channel": "Si", "host": "Hf", "guest": "Si", "share": 0.2, "nitrogen": 0}, "what": "one periodic stack of amorphous Hf₀.₈Si₀.₂O₂ and Si(001), with two interfaces", "formula": "Hf32O96Si96", "method": "A stack is periodic, with two abrupt interfaces on Si(001), and has no native oxide, interlayer, hydrogen or fixed charge. The insulator has just enough extra anions to take the electrons of the faces' cut bonds. The insulator was melted and quenched between the faces by the learned potential PET-MAD, with every mass set to 25 u, under restraints that keep the channel whole, its back bonds free of anions, the anions apart and the film unpolarised. Then r²SCAN relaxed it for up to about eight steps at one k-point, with the channel's inner planes held, and lined up the two sides by the potentials at their atoms. The insulator's edges are medians over 6 cells of the glass alone, which PET-MAD quenched and r²SCAN relaxed. They are from PBE0 with 1/ε∞ of exact exchange, in one snapshot of PET-MAD's zero-point and 300 K vibrations. The channel's edges are HSE06's at r²SCAN's lattice, with the valence edge raised as spin–orbit coupling raises r²SCAN's. The code is our DFT code, but for the channel's lattice and spin–orbit shift and the glass's ε∞, which are VASP's.", "check_against_measurements": {"summary": "This method failed its check, against internal photoemission from one group on 12 channels and photoemission from seven groups on silicon. Between channels, a change in the insulator's conduction edge over the channel's valence edge was 0.68 eV off (root mean square), where 0.5 was allowed and predicting no change gives 0.70. A change of insulator was 0.69 eV off for electrons, against 0.64, and 0.87 for holes, against 0.92. Without silica, both were about twice as far off as predicting no change. Against internal photoemission, the conduction edges of insulators other than silica lay 0.5 eV too low on silicon, on average, and 0.5 eV too high on germanium. Barriers for holes were 0.7 eV too high on average, and Al₂O₃'s and HfO₂'s on silicon 0.9 to 2.3 eV too high. Nine of the alloy channels weren't compared, SiGe among them. The channel's gap, which the barrier for electrons subtracts, is unchecked, as are the density, the permittivity and the bonds.", "properties": {}}, "caveats": ["The potential feels no long-range field, and it sets where the ions near the interface end up, and so the interface's dipole. Melting eight pairs again in r²SCAN moved their mean barriers by up to 0.7 eV, and the standard errors leave that out.", "A stack has a gap if r²SCAN gives it over 0.3 eV at its one k-point. The others are averaged in, and the mean is unsound if they are the majority.", "By our own rule, a cell is partly crystallised if its cations' strongest Bragg peak is over half a perfect crystal's. Glassy ones have 0.15 to 0.4 of it, and some lie between.", "The hybrid's gaps of these glasses can miss those of real films by about 2 eV either way. Silica's is 9.9 eV against a measured 8.9 (Afanas'ev and Stesmans, 2000)."], "against_photoemission": "This very pair wasn't compared. In the check's Hf₀.₇Si₀.₃O₂ on Si, the insulator's conduction edge over the channel's valence edge is 0.37 eV below the median of 2 series of measurements (whose values span 0.5 eV), and the barrier for holes is 1.20 eV above the median of 2 series of measurements (whose values span 0.6 eV). In the check's Hf₀.₉Si₀.₁O₂ on Si, the insulator's conduction edge over the channel's valence edge is 0.25 eV below one group's measured value, and the barrier for holes is 0.63 eV above one group's measured value. This design may miss by another amount.", "this_stack": {"electron_barrier_ev": 1.794, "hole_barrier_ev": 3.687, "r2scan_gap_at_one_k_point_ev": 1.25}, "mean_of_all_stacks": {"electron_barrier_ev": 1.78, "hole_barrier_ev": 3.702, "percent_with_a_gap": 90.0}, "partly_crystallised": false, "strongest_bragg_peak_of_the_cations": 0.198, "mean_atom_of_the_channel_faces": {"bonds_to_insulator_anions": 2.0, "bonds_to_insulator_cations": 0.0, "bonds_along_the_face": 0.0, "share_with_under_four_bonds": 0.0}, "largest_force_left_ev_angstrom": 0.069, "quench_ps": 13.8, "structure_from_learned_potential": {"lattice_angstrom": [[10.88, 0.0, 0.0], [0.0, 10.88, 0.0], [0.0, 0.0, 31.78]], "sites_fractional": [["Si", 0.972, 0.9824, 0.4368], ["Si", 0.2765, 0.2801, 0.4344], ["Si", 0.972, 0.486, 0.4221], ["Si", 0.2712, 0.7728, 0.4286], ["Si", 0.4725, 0.989, 0.4306], ["Si", 0.7707, 0.2708, 0.4241], ["Si", 0.4865, 0.482, 0.424], ["Si", 0.7708, 0.7674, 0.4343], ["Si", 0.1279, 0.3753, 0.3879], ["Si", 0.3675, 0.1292, 0.3877], ["Si", 0.1196, 0.8803, 0.3905], ["Si", 0.3756, 0.6291, 0.3851], ["Si", 0.6243, 0.372, 0.3824], ["Si", 0.8781, 0.1203, 0.3871], ["Si", 0.6248, 0.8782, 0.3912], ["Si", 0.8673, 0.6334, 0.384], ["Si", 0.0038, 0.2476, 0.344], ["Si", 0.2446, 0.0015, 0.3445], ["Si", 0.0022, 0.7538, 0.3437], ["Si", 0.2494, 0.5013, 0.3432], ["Si", 0.4967, 0.2455, 0.3423], ["Si", 0.7484, 0.9989, 0.3445], ["Si", 0.5047, 0.7536, 0.344], ["Si", 0.7477, 0.5024, 0.3415], ["Si", 0.125, 0.125, 0.2995], ["Si", 0.375, 0.375, 0.2995], ["Si", 0.125, 0.625, 0.2995], ["Si", 0.375, 0.875, 0.2995], ["Si", 0.625, 0.125, 0.2995], ["Si", 0.875, 0.375, 0.2995], ["Si", 0.625, 0.625, 0.2995], ["Si", 0.875, 0.875, 0.2995], ["Si", 0.0, 0.0, 0.2568], ["Si", 0.25, 0.25, 0.2568], ["Si", 0.0, 0.5, 0.2568], ["Si", 0.25, 0.75, 0.2568], ["Si", 0.5, 0.0, 0.2568], ["Si", 0.75, 0.25, 0.2568], ["Si", 0.5, 0.5, 0.2568], ["Si", 0.75, 0.75, 0.2568], ["Si", 0.125, 0.375, 0.214], ["Si", 0.375, 0.125, 0.214], ["Si", 0.125, 0.875, 0.214], ["Si", 0.375, 0.625, 0.214], ["Si", 0.625, 0.375, 0.214], ["Si", 0.875, 0.125, 0.214], ["Si", 0.625, 0.875, 0.214], ["Si", 0.875, 0.625, 0.214], ["Si", 0.0, 0.25, 0.1712], ["Si", 0.25, 0.0, 0.1712], ["Si", 0.0, 0.75, 0.1712], ["Si", 0.25, 0.5, 0.1712], ["Si", 0.5, 0.25, 0.1712], ["Si", 0.75, 0.0, 0.1712], ["Si", 0.5, 0.75, 0.1712], ["Si", 0.75, 0.5, 0.1712], ["Si", 0.125, 0.125, 0.1284], ["Si", 0.375, 0.375, 0.1284], ["Si", 0.125, 0.625, 0.1284], ["Si", 0.375, 0.875, 0.1284], ["Si", 0.625, 0.125, 0.1284], ["Si", 0.875, 0.375, 0.1284], ["Si", 0.625, 0.625, 0.1284], ["Si", 0.875, 0.875, 0.1284], ["Si", 0.0055, 0.9955, 0.0831], ["Si", 0.2518, 0.2468, 0.0854], ["Si", 0.9998, 0.5, 0.0868], ["Si", 0.249, 0.7498, 0.0834], ["Si", 0.5051, 0.9911, 0.0866], ["Si", 0.7527, 0.2469, 0.0866], ["Si", 0.5007, 0.4983, 0.084], ["Si", 0.7528, 0.7459, 0.0837], ["Si", 0.1174, 0.3686, 0.0452], ["Si", 0.3807, 0.1161, 0.0455], ["Si", 0.1285, 0.8729, 0.0358], ["Si", 0.3689, 0.6167, 0.0405], ["Si", 0.6299, 0.3692, 0.0431], ["Si", 0.8739, 0.1201, 0.0432], ["Si", 0.6188, 0.8609, 0.0408], ["Si", 0.8839, 0.6229, 0.041], ["Si", 0.9795, 0.2625, 1.0], ["Si", 0.2875, 0.9804, 0.9974], ["Si", 0.0251, 0.7208, 0.9926], ["Si", 0.2201, 0.5036, 0.0007], ["Si", 0.525, 0.2174, 0.0035], ["Si", 0.7295, 0.0092, 0.0034], ["Si", 0.4735, 0.7529, 0.9951], ["Si", 0.7787, 0.4724, 0.0022], ["O", 0.3437, 0.8182, 0.7539], ["O", 0.6299, 0.0766, 0.56], ["O", 0.0102, 0.1385, 0.8297], ["O", 0.3865, 0.8733, 0.9836], ["Hf", 0.2294, 0.2984, 0.544], ["Hf", 0.9813, 0.1438, 0.8954], ["Hf", 0.3356, 0.9801, 0.7938], ["Hf", 0.8001, 0.5093, 0.6054], ["O", 0.8169, 0.54, 0.8801], ["O", 0.7914, 0.8548, 0.5949], ["O", 0.6118, 0.5439, 0.6202], ["Hf", 0.1283, 0.7957, 0.8724], ["O", 0.8623, 0.6502, 0.6443], ["O", 0.1315, 0.4591, 0.5445], ["O", 0.6808, 0.3623, 0.9039], ["O", 0.009, 0.5511, 0.4662], ["Hf", 0.3409, 0.7753, 0.5225], ["Hf", 0.1139, 0.1726, 0.722], ["O", 0.8534, 0.0924, 0.5424], ["O", 0.1289, 0.6134, 0.9846], ["O", 0.9802, 0.7626, 0.9462], ["O", 0.1545, 0.6191, 0.8613], ["O", 0.0096, 0.8957, 0.6396], ["O", 0.9514, 0.4091, 0.6062], ["O", 0.792, 0.9723, 0.8045], ["Si", 0.6146, 0.6201, 0.5011], ["O", 0.253, 0.414, 0.9613], ["O", 0.4721, 0.9473, 0.8371], ["O", 0.1989, 0.3389, 0.6117], ["O", 0.9356, 0.7725, 0.8575], ["Hf", 0.4382, 0.4947, 0.8342], ["O", 0.3769, 0.8759, 0.4435], ["O", 0.4423, 0.0402, 0.7416], ["O", 0.2635, 0.6909, 0.5689], ["O", 0.4027, 0.0525, 0.6518], ["O", 0.0142, 0.4681, 0.8168], ["O", 0.8583, 0.3648, 0.5257], ["O", 0.0168, 0.0483, 0.4812], ["O", 0.3902, 0.6552, 0.8124], ["O", 0.232, 0.7236, 0.4748], ["O", 0.8989, 0.6256, 0.5619], ["O", 0.3466, 0.5528, 0.6472], ["Hf", 0.3702, 0.9893, 0.8932], ["O", 0.6541, 0.5315, 0.5405], ["O", 0.815, 0.0549, 0.8898], ["O", 0.358, 0.4406, 0.5609], ["O", 0.3632, 0.1962, 0.8875], ["Hf", 0.8685, 0.8792, 0.9115], ["O", 0.3652, 0.9441, 0.5394], ["O", 0.9983, 0.5184, 0.6968], ["O", 0.0876, 0.6456, 0.6288], ["O", 0.0786, 0.1714, 0.5557], ["O", 0.7229, 0.2156, 0.4682], ["Si", 0.9977, 0.0563, 0.5327], ["O", 0.3728, 0.1828, 0.801], ["O", 0.1739, 0.0639, 0.772], ["O", 0.2733, 0.0617, 0.9527], ["Hf", 0.467, 0.0915, 0.5342], ["O", 0.5099, 0.3976, 0.7872], ["O", 0.4867, 0.3158, 0.6335], ["O", 0.9945, 0.2879, 0.6872], ["O", 0.5047, 0.678, 0.952], ["O", 0.8719, 0.3787, 0.4342], ["Hf", 0.2536, 0.248, 0.9365], ["O", 0.923, 0.1676, 0.7563], ["O", 0.2056, 0.8266, 0.8142], ["O", 0.1524, 0.1444, 0.6583], ["Si", 0.7866, 0.3975, 0.8698], ["Hf", 0.5337, 0.4152, 0.5747], ["Hf", 0.2276, 0.5417, 0.6009], ["O", 0.1832, 0.6089, 0.7782], ["Hf", 0.5072, 0.6123, 0.6655], ["O", 0.1156, 0.2917, 0.7738], ["O", 0.9007, 0.3031, 0.8717], ["O", 0.7135, 0.5405, 0.9636], ["Hf", 0.9566, 0.7927, 0.5918], ["O", 0.85, 0.3971, 0.7464], ["O", 0.5901, 0.6004, 0.8606], ["Si", 0.2808, 0.72, 0.7866], ["O", 0.7266, 0.6965, 0.4779], ["O", 0.5465, 0.281, 0.5311], ["O", 0.5086, 0.7128, 0.5162], ["O", 0.8887, 0.137, 0.6234], ["O", 0.7307, 0.619, 0.787], ["O", 0.5585, 0.5305, 0.4653], ["O", 0.7571, 0.3821, 0.819], ["O", 0.704, 0.3301, 0.5937], ["Hf", 0.7318, 0.2358, 0.5291], ["Hf", 0.6725, 0.4642, 0.7612], ["O", 0.7967, 0.938, 0.9656], ["O", 0.279, 0.8361, 0.9029], ["Hf", 0.9544, 0.0143, 0.7828], ["Hf", 0.4507, 0.23, 0.747], ["Hf", 0.9344, 0.3115, 0.8006], ["O", 0.345, 0.1814, 0.5735], ["O", 0.259, 0.4214, 0.8284], ["Hf", 0.5422, 0.2309, 0.8979], ["O", 0.2447, 0.0355, 0.8488], ["Hf", 0.7716, 0.6796, 0.8435], ["Hf", 0.585, 0.5429, 0.9195], ["O", 0.4962, 0.7895, 0.6712], ["O", 0.6339, 0.1203, 0.9891], ["Si", 0.907, 0.4028, 0.6991], ["O", 0.3823, 0.3851, 0.44], ["O", 0.022, 0.7507, 0.7028], ["O", 0.021, 0.9198, 0.5518], ["O", 0.8722, 0.8726, 0.4487], ["Hf", 0.3913, 0.9195, 0.6928], ["O", 0.8783, 0.3673, 0.9853], ["O", 0.5474, 0.044, 0.9079], ["O", 0.0172, 0.9873, 0.7193], ["Hf", 0.7591, 0.0289, 0.6023], ["Hf", 0.3251, 0.209, 0.6407], ["Si", 0.069, 0.8852, 0.6856], ["O", 0.6173, 0.1787, 0.8442], ["Hf", 0.2064, 0.2145, 0.8256], ["Hf", 0.9697, 0.5006, 0.5234], ["O", 0.3074, 0.2466, 0.709], ["Hf", 0.0266, 0.2463, 0.6216], ["O", 0.2163, 0.8908, 0.6845], ["O", 0.7112, 0.8278, 0.8781], ["O", 0.2443, 0.247, 0.4836], ["Si", 0.148, 0.5271, 0.8211], ["O", 0.4581, 0.4249, 0.8934], ["O", 0.5041, 0.0591, 0.474], ["O", 0.1415, 0.2493, 0.886], ["Hf", 0.6525, 0.2696, 0.6569], ["O", 0.035, 0.9646, 0.8985], ["O", 0.6092, 0.2837, 0.7197], ["O", 0.5784, 0.5443, 0.7162], ["O", 0.4573, 0.2584, 0.9598], ["O", 0.7879, 0.4079, 0.6681], ["O", 0.6609, 0.0947, 0.6502], ["Hf", 0.6597, 0.0041, 0.8513], ["O", 0.0471, 0.206, 0.9571], ["Si", 0.9938, 0.6418, 0.6693]]}, "structure_after_r2scan": {"lattice_angstrom": [[10.88, 0.0, 0.0], [0.0, 10.88, 0.0], [0.0, 0.0, 31.78]], "sites_fractional": [["Si", 0.9723, 0.9841, 0.4351], ["Si", 0.28, 0.28, 0.433], ["Si", 0.9743, 0.4872, 0.4202], ["Si", 0.2721, 0.7749, 0.4281], ["Si", 0.4747, 0.9893, 0.4293], ["Si", 0.7724, 0.2746, 0.423], ["Si", 0.488, 0.4837, 0.4233], ["Si", 0.7737, 0.7682, 0.4328], ["Si", 0.1298, 0.3748, 0.3877], ["Si", 0.3694, 0.129, 0.387], ["Si", 0.1209, 0.8818, 0.3902], ["Si", 0.3759, 0.6307, 0.3853], ["Si", 0.6252, 0.3744, 0.3819], ["Si", 0.8776, 0.122, 0.3866], ["Si", 0.6262, 0.8781, 0.3909], ["Si", 0.8688, 0.6341, 0.3829], ["Si", 0.0044, 0.2483, 0.3436], ["Si", 0.2456, 0.0021, 0.3438], ["Si", 0.0033, 0.755, 0.3431], ["Si", 0.2508, 0.5015, 0.3431], ["Si", 0.4979, 0.2469, 0.3419], ["Si", 0.7491, 0.9991, 0.3439], ["Si", 0.5051, 0.7538, 0.3436], ["Si", 0.7485, 0.5032, 0.3408], ["Si", 0.125, 0.125, 0.2995], ["Si", 0.375, 0.375, 0.2995], ["Si", 0.125, 0.625, 0.2995], ["Si", 0.375, 0.875, 0.2995], ["Si", 0.625, 0.125, 0.2995], ["Si", 0.875, 0.375, 0.2995], ["Si", 0.625, 0.625, 0.2995], ["Si", 0.875, 0.875, 0.2995], ["Si", 0.0, 0.0, 0.2568], ["Si", 0.25, 0.25, 0.2568], ["Si", 0.0, 0.5, 0.2568], ["Si", 0.25, 0.75, 0.2568], ["Si", 0.5, 0.0, 0.2568], ["Si", 0.75, 0.25, 0.2568], ["Si", 0.5, 0.5, 0.2568], ["Si", 0.75, 0.75, 0.2568], ["Si", 0.125, 0.375, 0.214], ["Si", 0.375, 0.125, 0.214], ["Si", 0.125, 0.875, 0.214], ["Si", 0.375, 0.625, 0.214], ["Si", 0.625, 0.375, 0.214], ["Si", 0.875, 0.125, 0.214], ["Si", 0.625, 0.875, 0.214], ["Si", 0.875, 0.625, 0.214], ["Si", 0.0, 0.25, 0.1712], ["Si", 0.25, 0.0, 0.1712], ["Si", 0.0, 0.75, 0.1712], ["Si", 0.25, 0.5, 0.1712], ["Si", 0.5, 0.25, 0.1712], ["Si", 0.75, 0.0, 0.1712], ["Si", 0.5, 0.75, 0.1712], ["Si", 0.75, 0.5, 0.1712], ["Si", 0.125, 0.125, 0.1284], ["Si", 0.375, 0.375, 0.1284], ["Si", 0.125, 0.625, 0.1284], ["Si", 0.375, 0.875, 0.1284], ["Si", 0.625, 0.125, 0.1284], ["Si", 0.875, 0.375, 0.1284], ["Si", 0.625, 0.625, 0.1284], ["Si", 0.875, 0.875, 0.1284], ["Si", 0.0046, 0.9969, 0.0832], ["Si", 0.2505, 0.249, 0.0855], ["Si", 0.9978, 0.5032, 0.0861], ["Si", 0.2479, 0.7511, 0.0834], ["Si", 0.5036, 0.9927, 0.0868], ["Si", 0.7517, 0.2485, 0.0864], ["Si", 0.5001, 0.4996, 0.0841], ["Si", 0.7527, 0.747, 0.0835], ["Si", 0.1176, 0.3719, 0.0449], ["Si", 0.3811, 0.121, 0.0456], ["Si", 0.1281, 0.8765, 0.0353], ["Si", 0.3688, 0.6193, 0.0406], ["Si", 0.6295, 0.3727, 0.0427], ["Si", 0.8742, 0.1224, 0.0431], ["Si", 0.6185, 0.8638, 0.0412], ["Si", 0.8838, 0.6282, 0.0388], ["Si", 0.9774, 0.2673, 0.0005], ["Si", 0.2875, 0.9859, 0.9982], ["Si", 0.0292, 0.7269, 0.9905], ["Si", 0.2199, 0.5083, 0.0008], ["Si", 0.5275, 0.2192, 0.0037], ["Si", 0.7294, 0.011, 0.0041], ["Si", 0.4717, 0.7594, 0.9965], ["Si", 0.7777, 0.4758, 0.0016], ["O", 0.3287, 0.8265, 0.7556], ["O", 0.6253, 0.085, 0.558], ["O", 0.0048, 0.1466, 0.8294], ["O", 0.3864, 0.8798, 0.9833], ["Hf", 0.2267, 0.3022, 0.5424], ["Hf", 0.9753, 0.1528, 0.8954], ["Hf", 0.3256, 0.9877, 0.7949], ["Hf", 0.7966, 0.5143, 0.602], ["O", 0.8126, 0.5472, 0.8782], ["O", 0.7851, 0.8617, 0.5935], ["O", 0.6092, 0.5498, 0.6195], ["Hf", 0.1167, 0.7937, 0.8793], ["O", 0.861, 0.6551, 0.6416], ["O", 0.1272, 0.4621, 0.5431], ["O", 0.6745, 0.37, 0.9027], ["O", 0.0132, 0.5554, 0.4638], ["Hf", 0.3452, 0.7811, 0.5208], ["Hf", 0.1077, 0.1779, 0.7214], ["O", 0.8488, 0.101, 0.5396], ["O", 0.1305, 0.6174, 0.9827], ["O", 0.995, 0.771, 0.9419], ["O", 0.1479, 0.6211, 0.8635], ["O", 0.0035, 0.8988, 0.639], ["O", 0.947, 0.4138, 0.6062], ["O", 0.7872, 0.9818, 0.8053], ["Si", 0.6169, 0.6231, 0.4997], ["O", 0.255, 0.4202, 0.9609], ["O", 0.4647, 0.9556, 0.8369], ["O", 0.1959, 0.3435, 0.6104], ["O", 0.9268, 0.7774, 0.8576], ["Hf", 0.4332, 0.5036, 0.8344], ["O", 0.3781, 0.8778, 0.4438], ["O", 0.4354, 0.0454, 0.7423], ["O", 0.2712, 0.6925, 0.5671], ["O", 0.3993, 0.0575, 0.653], ["O", 0.0103, 0.4695, 0.8176], ["O", 0.8523, 0.3796, 0.5261], ["O", 0.0158, 0.0527, 0.4795], ["O", 0.3812, 0.6639, 0.8137], ["O", 0.2328, 0.7265, 0.4746], ["O", 0.899, 0.6333, 0.5598], ["O", 0.3458, 0.5546, 0.645], ["Hf", 0.3629, 0.9976, 0.8936], ["O", 0.6528, 0.5383, 0.5406], ["O", 0.8067, 0.0634, 0.8908], ["O", 0.3544, 0.4437, 0.5591], ["O", 0.3572, 0.205, 0.8883], ["Hf", 0.8607, 0.889, 0.9106], ["O", 0.3694, 0.9492, 0.5389], ["O", 0.994, 0.5215, 0.6944], ["O", 0.0874, 0.6498, 0.6273], ["O", 0.0746, 0.1777, 0.5535], ["O", 0.7225, 0.2233, 0.4676], ["Si", 0.9932, 0.0633, 0.5308], ["O", 0.3631, 0.1918, 0.8004], ["O", 0.1644, 0.0695, 0.7717], ["O", 0.2702, 0.0678, 0.9534], ["Hf", 0.4635, 0.0999, 0.5315], ["O", 0.504, 0.4078, 0.787], ["O", 0.4814, 0.3209, 0.6324], ["O", 0.9857, 0.2903, 0.6862], ["O", 0.504, 0.6854, 0.9531], ["O", 0.8744, 0.3812, 0.4343], ["Hf", 0.247, 0.254, 0.9373], ["O", 0.9166, 0.1725, 0.7557], ["O", 0.1971, 0.8342, 0.8188], ["O", 0.1484, 0.1509, 0.6575], ["Si", 0.7798, 0.4048, 0.8687], ["Hf", 0.5285, 0.4212, 0.5743], ["Hf", 0.2255, 0.5463, 0.599], ["O", 0.1721, 0.619, 0.7805], ["Hf", 0.5033, 0.6181, 0.6644], ["O", 0.1091, 0.2986, 0.7725], ["O", 0.8919, 0.3083, 0.8704], ["O", 0.7123, 0.5423, 0.9622], ["Hf", 0.95, 0.7995, 0.5906], ["O", 0.845, 0.4035, 0.7452], ["O", 0.5847, 0.609, 0.8612], ["Si", 0.2686, 0.7303, 0.7898], ["O", 0.7314, 0.6956, 0.4766], ["O", 0.5433, 0.2899, 0.53], ["O", 0.5118, 0.7184, 0.5138], ["O", 0.8914, 0.1373, 0.6192], ["O", 0.7221, 0.6262, 0.7862], ["O", 0.5607, 0.5306, 0.4648], ["O", 0.7504, 0.3894, 0.8179], ["O", 0.6994, 0.3358, 0.593], ["Hf", 0.7289, 0.2455, 0.5279], ["Hf", 0.6666, 0.4708, 0.7604], ["O", 0.7983, 0.9366, 0.9666], ["O", 0.2724, 0.8449, 0.9042], ["Hf", 0.9502, 0.021, 0.783], ["Hf", 0.4442, 0.2347, 0.7469], ["Hf", 0.9273, 0.3173, 0.7996], ["O", 0.341, 0.1856, 0.5728], ["O", 0.2545, 0.429, 0.8282], ["Hf", 0.536, 0.2381, 0.8985], ["O", 0.2392, 0.0476, 0.8493], ["Hf", 0.763, 0.6874, 0.8429], ["Hf", 0.5789, 0.5491, 0.9201], ["O", 0.4874, 0.7948, 0.6718], ["O", 0.6352, 0.1217, 0.9878], ["Si", 0.901, 0.4078, 0.6978], ["O", 0.3847, 0.3859, 0.4394], ["O", 0.0188, 0.7529, 0.7013], ["O", 0.0148, 0.9277, 0.5509], ["O", 0.8746, 0.8733, 0.4478], ["Hf", 0.3839, 0.9245, 0.694], ["O", 0.8762, 0.37, 0.9844], ["O", 0.5415, 0.0509, 0.9076], ["O", 0.0093, 0.9909, 0.719], ["Hf", 0.7546, 0.0364, 0.5999], ["Hf", 0.3213, 0.2122, 0.6396], ["Si", 0.0621, 0.8895, 0.6852], ["O", 0.6092, 0.1863, 0.8438], ["Hf", 0.1991, 0.2249, 0.8259], ["Hf", 0.969, 0.51, 0.5207], ["O", 0.3035, 0.2526, 0.7084], ["Hf", 0.0241, 0.252, 0.6205], ["O", 0.2093, 0.9002, 0.6841], ["O", 0.7033, 0.8363, 0.8778], ["O", 0.251, 0.2452, 0.483], ["Si", 0.1418, 0.5329, 0.8225], ["O", 0.4522, 0.4328, 0.893], ["O", 0.5058, 0.0633, 0.4722], ["O", 0.1353, 0.2574, 0.8862], ["Hf", 0.6467, 0.2781, 0.6565], ["O", 0.0266, 0.9741, 0.897], ["O", 0.6021, 0.2883, 0.7191], ["O", 0.5725, 0.5489, 0.7149], ["O", 0.4587, 0.2635, 0.9601], ["O", 0.782, 0.4145, 0.6669], ["O", 0.6626, 0.1049, 0.6487], ["Hf", 0.6514, 0.0123, 0.8514], ["O", 0.0444, 0.2116, 0.957], ["Si", 0.9914, 0.6453, 0.6671]]}, "definitions": "The barrier for holes is the channel's valence edge less the insulator's, and that for electrons is the insulator's conduction edge less the channel's. By our own rule, the glass's valence edge passes over one filled level for every 20 anions, which in oxides usually puts it 0.2 to 0.7 eV under the highest, and with nitrogen can put it further. Its conduction edge passes over up to as many empty levels that are spread over fewer than ten atoms.", "run_times": ["r²SCAN and HSE06 on the channel's crystal in our DFT code (8 atoms): 26 s on 16 vCPUs (Intel Xeon).", "melt, quench and vibrations of the glass with PET-MAD, 6 runs (105 atoms): 2,193 to 2,435 s each on 4 vCPUs (AMD EPYC).", "r²SCAN relaxation of the glass in our DFT code, 6 runs (105 atoms): 224 to 977 s each on 16 vCPUs (AMD EPYC, Intel Xeon).", "levels of the glass in our DFT code, once with HSE06 and twice with dielectric-dependent PBE0, 6 runs (105 atoms): 405 to 776 s each on 16 vCPUs (AMD EPYC, Intel Xeon).", "melt and quench of the insulator on the channel with PET-MAD, 10 runs (224 atoms): 800 to 1,470 s each on 16 vCPUs (AMD EPYC, Intel Xeon).", "r²SCAN relaxation of the stack in our DFT code, 10 runs (224 atoms): 174 to 347 s each on 16 vCPUs (AMD EPYC, Intel Xeon)."]}